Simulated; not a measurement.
{"formula": "Sc3Co", "space_group": "P2_12_12_1", "property": "magnetic ordering temperature, exchange couplings and magnons", "method": {"name": "r²SCAN linear response, with a classical Monte Carlo", "program": "The DFT code and UppASD 6.0.2"}, "notes": ["The spins are turned slightly, with all the electrons free to relax, and the energy is mapped on E = −Σ J e·e over pairs of unit vectors, so a positive J favours parallel spins.", "The response is on a k-mesh of 400 points, with 172 empty bands and a smearing of 0.1 eV.", "The Curie–Weiss temperature is much rougher than an ordering temperature, and can have the wrong sign where couplings compete.", "A coupling's neighbours are the number of such pairs that an atom of its first site has, on average.", "The remaining notes are on the crystal's structure and ground state.", "r²SCAN puts the magnetic metals Cr, Fe and Co too low in energy beside many of their compounds, so one that has been made can seem unstable, most of all where that element is among its competing phases."], "caution": "Some of these results are doubtful; see the notes after them.", "structure": {"cell": {"a": 5.852, "b": 6.361, "c": 8.658}, "sites": [["Sc", "4a", 0.0508, 0.187, 0.0628], ["Sc", "4a", 0.0915, 0.1731, 0.4334], ["Sc", "4a", 0.124, 0.4553, 0.7469], ["Co", "4a", 0.215, 0.8977, 0.2233]], "relaxed_in": "r²SCAN", "starting_structure": "a guess, made by putting other elements into another crystal's structure, and relaxing or resizing it with learned potentials"}, "values": {"neel_temperature_K": 34, "mean_field_temperature_K": 40, "curie_weiss_temperature_K": -17, "model_keeps_the_order": true, "magnon_bandwidth_meV": 69, "fastest_magnon_speed_km_per_s": null, "mean_spins_within_spheres_μB": {"Co": 0.35}, "chief_couplings": [{"pair": "Co–Co", "distance_Å": 4.08, "neighbours": 2, "spins": "opposed", "J_meV": -1.01}, {"pair": "Co–Co", "distance_Å": 4.54, "neighbours": 2, "spins": "opposed", "J_meV": -0.93}, {"pair": "Co–Co", "distance_Å": 4.63, "neighbours": 2, "spins": "opposed", "J_meV": -1.06}, {"pair": "Co–Co", "distance_Å": 5.2, "neighbours": 2, "spins": "parallel", "J_meV": 0.43}, {"pair": "Co–Co", "distance_Å": 5.85, "neighbours": 2, "spins": "parallel", "J_meV": 0.47}, {"pair": "Co–Co", "distance_Å": 5.92, "neighbours": 2, "spins": "parallel", "J_meV": 0.23}, {"pair": "Co–Co", "distance_Å": 8.65, "neighbours": 2, "spins": "parallel", "J_meV": 0.24}, {"pair": "Co–Co", "distance_Å": 8.65, "neighbours": 2, "spins": "parallel", "J_meV": 0.14}, {"pair": "Co–Co", "distance_Å": 8.65, "neighbours": 2, "spins": "parallel", "J_meV": 0.03}]}, "ground_state": {"method": "r²SCAN", "program": "dft", "energy_above_hull_meV_per_atom": 17, "magnetic_order": "antiferromagnetic", "kind_of_order_is_decided_in_this_method": false}, "notes_on_the_results": {"notes": ["In this calculation it is a metal.", "All of one atom's couplings add up to: Co +10.4 meV. In such a sum each counts as positive where it favours this order. The model fades them out between 7 and 14 Å, and each sum is of the faded ones, though the chief couplings are given whole. In the model, parallel spins lie 7.4 meV per spin above this order, with the structure held.", "In the model this order is stable against every small turn, so no spiral, canting or other order lies lower.", "Moments this small change their size as they turn, which the model leaves out, so the temperatures may be wrong by a factor of two or more.", "The magnons are from linear spin-wave theory without anisotropy. The higher magnons would be broadened by the electrons' spin flips. The model holds these small moments at a fixed size, so its magnons may be far off.", "With all its spins parallel, the crystal lies 1.6 meV per spin above this order in r²SCAN, which is far less than in the model. The long magnons' speed rests on that energy, so the model's, 28 km/s, isn't given as a value.", "The remaining notes are on the crystal's structure and ground state.", "The magnetic order is undecided, since the lowest states are too close to rank with confidence. Only some starts reach its moments, and DFT often gives such a metal moments that the real one lacks, so this one's may not be real."]}, "run_times": {"this_property": ["r²SCAN single point (16 atoms, 72 k-points, spin-polarised, light settings): 21 s on 16 vCPUs (AMD EPYC).", "r²SCAN single point with exchange couplings (16 atoms, 400 k-points, spin-polarised): 2.4 h on 32 vCPUs (Intel Xeon).", "UppASD, classical Heisenberg Monte Carlo temperature scan with the model's ground state and spin waves (4 spins and 288 couplings per cell, supercells of some thousands of spins): 43 s on 16 vCPUs (AMD EPYC).", "Together these used 76 vCPU-hours."]}}